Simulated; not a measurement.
{"material": "amorphous Al₆₁Hf₃₄Si₅ oxide", "family": "amorphous high-κ oxides", "design": {"base": "Al", "second": "Si", "second_percent": 5, "third": "Hf", "third_percent": 34, "fourth": null, "fourth_percent": 0, "nitrogen": 0}, "nominal_atomic_percent": {"Al": 22.63, "Hf": 12.62, "O": 62.89, "Si": 1.86}, "method": "One cell of this glass, which learned potentials quenched from the melt and DFT then relaxed. One cell's values scatter about the glass's. Springs kept the hot anions from pairing. So fast a quench leaves more disorder than a real glass has, and the composition may really crystallise or unmix. VASP then calculated the cells in r²SCAN+rVV10 at one k-point, without spin. A cell counts as relaxed if no force is over 0.15 eV/Å. A learned potential proposes how the ions follow a strain or a field, and directions in which it slides are pinned. That can leave one cell's modulus a fifth too high. The moduli are Voigt's averages, an upper bound. Neighbours are counted within 1.32 times the cation's usual distance to its three nearest anions, and their means are over the cations. The mean bond length averages each kind of bond's median. The formation energy is from the elements' crystals and molecules, whose runs had their own cutoff and k-meshes, with no correction. The electrons' responses are plain r²SCAN's. The spectrum is of independent electrons on a finer mesh, with the empty bands raised by HSE06's shift. Tauc's line is fitted where α is 30,000 to 200,000 per cm, and no gap is given where it ends well below the cells' lowest transitions. The index is at 633 nm, from ε∞ in a finite field, with that spectrum's dispersion.", "check_against_measurements": {"summary": "Against measurements on dense films and bulk glasses of oxides and oxynitrides, this method's mean error, and its root-mean-square error in a change, were: density 1% low and 5% (45 cases); Young's modulus 18% low and 21% (29 cases); index 1% high and 3% (34 cases); dielectric constant κ 3% low and 37% (76 cases); Tauc gap 13% low and 23% (31 cases, and 1 with no value). Over amorphous materials of all sorts, they were 1% high and 2% for 50 bond lengths, and 1% high and 13% for 53 coordination numbers. No formation energy or thermal conductivity was compared.", "properties": {"density": {"bar": "met", "least_change_taken_as_resolved": "12%"}, "Young's modulus": {"bar": "missed, with an error in a change of 21% (23% among films), against a bar of 11% and 64% for predicting no change", "least_change_taken_as_resolved": "26%"}, "refractive index": {"bar": "missed, with an error in a change of 4.1% among films, against a bar of 3.5% and 19% for predicting no change", "least_change_taken_as_resolved": "7%"}, "dielectric constant κ": {"bar": "missed, with an error in a change of 37% (45% among films), against a bar of 15% and 90% for predicting no change", "least_change_taken_as_resolved": "57%"}, "Tauc gap": {"bar": "missed, with an error in a change of 23%, against a bar of 9% and 39% for predicting no change", "least_change_taken_as_resolved": "26%"}, "mean bond length": {"bar": "missed, with an error in a change of 2.7% among films, against a bar of 2% and 22% for predicting no change", "least_change_taken_as_resolved": "4%"}, "mean coordination number": {"bar": "missed, with an error in a change of 13% (15% among films), against a bar of 10% and 69% for predicting no change", "least_change_taken_as_resolved": "17%"}}}, "atoms_in_the_cell": {"Al": 22, "Hf": 13, "O": 63, "Si": 2}, "density_g_per_cm3": 5.694, "youngs_modulus_gpa": 156.747, "mean_coordination": 5.162, "mean_bond_length_angstrom": 1.925, "formation_energy_ev_per_atom": -3.402, "static_dielectric_constant": 11.326, "refractive_index": 1.824, "tauc_gap_ev": 6.003, "bulk_modulus_gpa": 143.852, "shear_modulus_gpa": 59.446, "electronic_dielectric_constant": 3.261, "hse06_gap_between_levels_at_gamma_ev": 5.731, "failures": [], "structure_from_the_learned_potential": {"cubic_cell_side_angstrom": 10.519, "positions_angstrom": {"Al": [[5.58, 4.28, 8.775], [0.268, 4.421, 4.459], [1.235, 8.395, 9.954], [2.859, 9.8, 3.506], [5.146, 5.719, 5.749], [7.102, 9.059, 3.207], [0.438, 1.277, 4.354], [2.103, 6.93, 4.962], [5.566, 1.061, 8.653], [9.663, 6.885, 9.34], [5.446, 2.535, 6.284], [8.507, 0.722, 2.772], [9.664, 8.681, 1.523], [3.41, 9.345, 8.384], [8.427, 6.047, 2.305], [8.177, 9.781, 9.241], [8.459, 4.587, 9.705], [2.869, 1.074, 6.054], [9.993, 4.101, 7.124], [5.601, 4.862, 2.808], [4.81, 2.712, 0.926], [8.549, 2.034, 9.061]], "Hf": [[1.548, 0.453, 1.097], [5.283, 10.24, 0.796], [10.058, 2.961, 1.626], [8.138, 0.332, 6.233], [6.78, 7.32, 0.115], [5.211, 9.399, 5.701], [4.383, 7.395, 2.547], [0.756, 0.939, 8.179], [2.842, 4.29, 7.061], [2.282, 3.331, 10.103], [7.724, 3.461, 4.402], [0.89, 6.039, 1.849], [3.802, 6.284, 10.164]], "O": [[5.792, 1.558, 0.029], [5.941, 4.075, 5.297], [2.514, 0.042, 7.439], [9.762, 5.13, 8.594], [8.819, 9.491, 2.799], [6.713, 0.086, 2.292], [5.381, 0.597, 6.736], [0.829, 9.031, 1.138], [5.14, 2.655, 8.075], [6.424, 7.022, 6.213], [10.075, 0.964, 1.816], [7.929, 6.892, 8.624], [8.273, 5.785, 0.452], [9.497, 0.449, 9.341], [0.535, 6.77, 10.464], [0.163, 8.051, 8.384], [5.364, 8.736, 3.686], [9.215, 4.257, 5.458], [3.652, 2.666, 5.952], [2.556, 5.109, 8.978], [4.784, 4.961, 7.348], [1.258, 5.79, 3.9], [5.26, 3.227, 2.485], [8.243, 2.495, 2.702], [1.148, 1.413, 5.933], [7.24, 7.54, 2.16], [6.784, 9.357, 10.231], [7.281, 3.804, 8.755], [3.661, 10.5, 4.885], [2.863, 7.928, 9.375], [7.58, 9.135, 7.578], [7.15, 2.037, 5.75], [1.61, 10.16, 9.649], [3.231, 5.927, 5.845], [5.645, 6.116, 9.413], [5.322, 5.882, 1.388], [4.38, 3.987, 10.249], [8.967, 8.39, 10.373], [4.852, 6.007, 3.93], [9.214, 0.926, 4.548], [9.67, 2.444, 7.711], [1.97, 2.663, 8.228], [3.482, 10.004, 1.853], [7.289, 5.082, 3.243], [1.109, 4.241, 0.982], [0.971, 4.449, 6.226], [0.542, 2.877, 3.616], [7.238, 9.617, 5.005], [1.115, 8.011, 5.883], [7.348, 0.902, 8.407], [1.457, 0.274, 3.298], [2.819, 6.501, 1.447], [9.81, 7.161, 2.35], [4.496, 10.341, 9.341], [2.788, 8.048, 3.753], [0.803, 1.974, 10.429], [4.91, 8.134, 0.66], [8.908, 3.076, 10.48], [9.11, 7.488, 6.358], [9.753, 4.773, 2.68], [10.041, 10.021, 6.836], [3.168, 1.952, 0.851], [4.262, 8.507, 7.086]], "Si": [[7.656, 7.535, 7.13], [10.411, 8.408, 6.792]]}}, "structure_relaxed_by_dft": {"cubic_cell_side_angstrom": 10.508, "positions_angstrom": {"Al": [[5.575, 4.269, 8.77], [0.269, 4.421, 4.45], [1.228, 8.383, 9.941], [2.86, 9.784, 3.504], [5.129, 5.718, 5.746], [7.093, 9.046, 3.208], [0.435, 1.275, 4.347], [2.11, 6.92, 4.96], [5.553, 1.058, 8.64], [9.649, 6.879, 9.328], [5.438, 2.54, 6.271], [8.494, 0.719, 2.767], [9.655, 8.68, 1.526], [3.405, 9.325, 8.371], [8.41, 6.043, 2.3], [8.17, 9.782, 9.228], [8.448, 4.581, 9.698], [2.859, 1.065, 6.051], [9.981, 4.104, 7.106], [5.586, 4.856, 2.82], [4.813, 2.701, 0.935], [8.521, 2.048, 9.042]], "Hf": [[1.555, 0.44, 1.101], [5.276, 10.225, 0.789], [10.062, 2.952, 1.622], [8.123, 0.337, 6.233], [6.784, 7.319, 0.101], [5.206, 9.386, 5.693], [4.379, 7.39, 2.536], [0.747, 0.941, 8.158], [2.844, 4.278, 7.067], [2.283, 3.326, 10.11], [7.71, 3.458, 4.387], [0.889, 6.042, 1.847], [3.806, 6.279, 10.162]], "O": [[5.793, 1.557, 0.02], [5.926, 4.076, 5.279], [2.499, 0.03, 7.432], [9.739, 5.132, 8.574], [8.807, 9.478, 2.807], [6.713, 0.09, 2.279], [5.385, 0.586, 6.734], [0.84, 8.998, 1.145], [5.128, 2.652, 8.064], [6.417, 7.019, 6.196], [10.061, 0.946, 1.815], [7.918, 6.896, 8.613], [8.267, 5.784, 0.449], [9.485, 0.465, 9.321], [0.526, 6.76, 10.448], [0.157, 8.044, 8.371], [5.345, 8.756, 3.664], [9.202, 4.256, 5.448], [3.647, 2.652, 5.946], [2.559, 5.094, 8.979], [4.785, 4.948, 7.341], [1.26, 5.787, 3.898], [5.273, 3.214, 2.494], [8.241, 2.492, 2.692], [1.139, 1.411, 5.929], [7.219, 7.534, 2.152], [6.775, 9.36, 10.207], [7.278, 3.776, 8.749], [3.65, 10.482, 4.887], [2.855, 7.921, 9.367], [7.577, 9.131, 7.561], [7.133, 2.039, 5.735], [1.585, 10.153, 9.639], [3.232, 5.918, 5.847], [5.653, 6.088, 9.41], [5.299, 5.865, 1.392], [4.382, 3.975, 10.248], [8.955, 8.386, 10.363], [4.847, 6.016, 3.933], [9.198, 0.932, 4.547], [9.652, 2.449, 7.691], [1.966, 2.656, 8.23], [3.471, 9.968, 1.846], [7.278, 5.084, 3.241], [1.122, 4.244, 0.992], [0.976, 4.439, 6.217], [0.541, 2.874, 3.61], [7.229, 9.608, 4.996], [1.127, 8.004, 5.879], [7.334, 0.901, 8.39], [1.457, 0.268, 3.299], [2.813, 6.512, 1.442], [9.789, 7.157, 2.35], [4.48, 10.333, 9.332], [2.791, 8.036, 3.755], [0.808, 1.979, 10.459], [4.911, 8.121, 0.641], [8.913, 3.075, 10.463], [9.102, 7.477, 6.338], [9.742, 4.769, 2.669], [10.024, 10.01, 6.821], [3.18, 1.935, 0.861], [4.27, 8.487, 7.087]], "Si": [[7.648, 7.531, 7.113], [10.403, 8.4, 6.779]]}}, "run_times": ["melt and quench on the learned potential PET-MAD-S 1.6 (with VASP's single points, to correct its pressure), 6 runs (97 to 102 atoms): 6,809 to 13,868 s each on 4 vCPUs (AMD EPYC).", "r²SCAN+rVV10 relaxation in VASP, 6 runs (97 to 102 atoms): 193 to 931 s each on 16 vCPUs (AMD EPYC, Intel Xeon).", "r²SCAN response to a field in VASP, 4 runs (97 to 102 atoms): 1,054 to 1,412 s each on 16 vCPUs (AMD EPYC, Intel Xeon).", "r²SCAN+rVV10 force constants in VASP, 4 runs (97 to 102 atoms): 514 to 905 s each on 16 vCPUs (AMD EPYC).", "r²SCAN+rVV10 elastic constants in VASP, 5 runs (97 to 102 atoms): 698 to 3,929 s each on 16 vCPUs (AMD EPYC, Intel Xeon).", "HSE06 levels in VASP, 4 runs (97 to 102 atoms): 99 to 198 s each on 16 vCPUs (AMD EPYC, Intel Xeon).", "r²SCAN optical spectrum in VASP, 4 runs (97 to 102 atoms): 380 to 571 s each on 16 vCPUs (AMD EPYC, Intel Xeon).", "r²SCAN+rVV10 elastic constants in VASP, with no result: 975 s on 16 vCPUs (AMD EPYC)."]}